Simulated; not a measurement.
{"formula": "BiFe2ScO6", "space_group": "R3", "property": "piezoelectric response", "method": {"name": "r²SCAN+U (U = 2.5 eV on Fe), from the Berry phases and stresses of strained cells, the Born charges and the vibrations at Γ, at 0 K, with those charges from Berry phases, and with the electronic permittivity in HSE06, in its magnetic order", "program": "dft", "known_error": "In our tests of r²SCAN on three crystals like wurtzite, d₃₃ was 2 to 20% from the measured one, and a soft crystal's coefficients, or those whose electrons' and atoms' parts largely cancel, can be much further off; none of those tests was on a magnet."}, "notes": ["Perturbation theory here doesn't take r²SCAN with spin, so the electronic permittivity, on which k² and g rest in part, is HSE06's. In our tests HSE06's electronic permittivity was 5% below the measured one in MnO, and 7 to 25% below PBEsol+U's in four oxides.", "The coefficients are the independent ones of one domain, in Voigt's notation, with x along a and y in the plane of a and b. e is for a held strain, and d for a free crystal. Both change sign in the inverted crystal.", "The values leave out spin–orbit coupling.", "The remaining notes are on the crystal's structure and ground state.", "In our tests on oxides, the gap in r²SCAN with a U missed measured ones by 0.5 eV on average, and was about as often too wide as too narrow.", "r²SCAN+U can choose the wrong magnetic order, or give one to a crystal that really has none."], "values": {"largest_longitudinal_e_C_per_m2": 1.92, "largest_longitudinal_d_pC_per_N": 8.1, "largest_shear_d_pC_per_N": 12.0, "size_of_hydrostatic_d_pC_per_N": 10.7, "largest_longitudinal_g_mV_m_per_N": 33.2, "largest_thickness_coupling_k2_percent": 7.5, "largest_shear_thickness_coupling_k2_percent": 2.6, "largest_clamped_film_e31f_C_per_m2": 0.58, "largest_harvesting_figure_GPa": 1.2, "e_C_per_m2": {"e11": 0.08, "e14": 0.02, "e15": 0.68, "e22": 0.26, "e31": 1.39, "e33": 1.92}, "d_pC_per_N": {"d11": 1.0, "d14": 0.6, "d15": 10.8, "d22": 2.4, "d31": 1.4, "d33": 7.9}, "elastic_constants_GPa": {"C11": 294, "C12": 148, "C13": 98.0, "C33": 208, "C44": 67.4, "C14": 7.9, "C15": -6.5}}, "structure": {"cell": {"a": 5.388, "c": 13.927}, "sites": [["Bi", "3a", 0, 0, 0], ["Fe", "3a", 0, 0, 0.2227], ["Fe", "3a", 0, 0, 0.7259], ["Sc", "3a", 0, 0, 0.5132], ["O", "9b", 0.0439, 0.6947, 0.7911], ["O", "9b", 0.0958, 0.3546, 0.2891]], "relaxed_in": "r²SCAN+U (U = 2.5 eV on Fe)", "starting_structure": "a calculated one from the Alexandria database"}, "ground_state": {"method": "r²SCAN+U", "program": "dft", "energy_above_hull_meV_per_atom": 56, "magnetic_order": "ferrimagnetic"}, "notes_on_the_results": {"notes": ["The longitudinal e is largest in size along c, at +1.92 C/m². Of that, −0.24 comes from the electrons with the atoms held, and +2.16 from the atoms' shifts.", "A plate's most nearly longitudinal thickness vibration has a coupling k² of up to 7.5%, with the plate's normal along c. Along it, the static permittivity with the cell held is 24.8, and the stiffness against stretching is 208 GPa. A shear thickness vibration's k² is up to 2.6%, with the normal along (x, y, z) = (0.40, 0.92, 0.00). Its motion is along (x, y, z) = (−0.58, 0.24, 0.78), with an e of 0.70 C/m² in size and a stiffness at zero field of 60.1 GPa. The static permittivity along that normal is 33.9.", "In a film that its substrate holds in the plane, the transverse coefficient e₃₁,f, which is the charge on its faces for a stretch in the plane, is up to 0.58 C/m² in size, with the film's normal along (x, y, z) = (0.76, 0.59, 0.27). With that normal, e₃₁,f is +0.58 C/m² for a stretch along (x, y, z) = (−0.62, 0.78, 0.04), against +0.01 for one across that. Of the +0.58, +0.03 comes from the electrons with the atoms held, and +0.55 from the atoms' shifts, to which the vibration at 265 cm⁻¹ (84% O and 13% Fe, by kinetic energy) gives +0.37. The harvesting figure e₃₁,f²/ε is up to 1.2 GPa, with the normal along (x, y, z) = (0.24, 0.19, 0.95), where e₃₁,f is 0.55 C/m² in size and the film's relative permittivity is 27.6.", "In size, the largest longitudinal d is 8.1 pC/N, along (x, y, z) = (−0.08, 0.57, 0.82). The largest voltage coefficient g of a plate with electrodes on its faces, which is d over the free crystal's permittivity, both along its normal, is 33.2 mV m/N, along c. The largest shear coefficient of any cut is 12.0 pC/N in size, with the field along (x, y, z) = (0.38, 0.93, 0.00), and the shear in a plane that contains the field. The hydrostatic coefficient, which is the polarisation that an equal pressure on all sides gives, is 10.7 pC/N in size. For a field along the polar axis, in whichever sense gives the larger result, the least of the three principal strain coefficients is 1.4 pC/N, so the crystal swells in every direction.", "For comparison, the crystal was relaxed again and calculated wholly in PBEsol, with a U of 3.5 eV on Fe. Its volume there is 0.9% smaller. Its gap on the k-mesh is then 1.86 eV. That gives a largest longitudinal e of 1.87 C/m² and d of 8.6 pC/N. That relaxation, and any run in PBEsol with phonons or Berry phases, count in this record's times, but not in its values.", "The remaining notes are on the crystal's structure and ground state.", "Its opposed Fe moments are equal, as in an antiferromagnet, and it counts as ferrimagnetic only because no symmetry relates their sites."]}, "run_times": {"this_property": ["r²SCAN+U finite-difference Γ-point phonons with their ground state (10 atoms, 5×5×5 k-mesh, spin-polarised): 2.7 min on 16 vCPUs (Intel Xeon).", "r²SCAN+U single point with Berry-phase polarisation, 6 runs (10 atoms, spin-polarised): from 25 s to 53 s (both of those: 5×5×5 k-mesh) on 4 vCPUs (Intel Xeon), summing to 4.2 min.", "r²SCAN+U single point with Berry-phase polarisation, 20 runs (10 atoms, 6×6×6 k-mesh, spin-polarised): 19 to 42 s each on 16 vCPUs (Intel Xeon), summing to 8.4 min.", "HSE06 single point (10 atoms, 50 k-points, spin-polarised): 16 s on 16 vCPUs (AMD EPYC).", "HSE06 DFPT permittivity and Born charges with their ground state (10 atoms, 50 k-points, further k-points of its own for the field's response, spin-polarised): 5.5 min on 16 vCPUs (Intel Xeon).", "PBEsol+U single point, 2 runs (10 atoms, spin-polarised): 12 s (98 k-points) and 30 s (7×7×7 k-mesh) on 4 vCPUs (Intel Xeon).", "PBEsol+U relaxation (10 atoms, 98 k-points, spin-polarised, 7 steps): 24 s on 4 vCPUs (Intel Xeon).", "PBEsol+U single point with band energies (10 atoms, 7×7×7 k-mesh, bands at 94 k-points, spin-polarised): 17 s on 16 vCPUs (Intel Xeon).", "PBEsol+U single point with band energies, 2 runs (10 atoms, 7×7×7 k-mesh, spin-polarised): 30 s (bands at 37 k-points) and 33 s (bands at 41 k-points) on 4 vCPUs (Intel Xeon).", "PBEsol+U DFPT Γ-point phonons, permittivity and Born charges with their ground state (10 atoms, 5×5×5 k-mesh, further k-points of its own for the field's response, spin-polarised): 47 s on 16 vCPUs (Intel Xeon).", "PBEsol+U single point with Berry-phase polarisation, 5 runs (10 atoms, 6×6×6 k-mesh, spin-polarised): 22 to 64 s each on 4 vCPUs (Intel Xeon), summing to 4.1 min.", "Together these used 5.5 vCPU-hours."]}}